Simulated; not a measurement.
{"formula": "CeCuOS", "space_group": "P4/nmm", "property": "magnetic ordering temperature, exchange couplings and magnons", "method": {"name": "r²SCAN fit to collinear orders' energies, with a classical Monte Carlo", "program": "The DFT code and UppASD 6.0.2", "known_error": "Our tests had too few crystals with such spins to give its error."}, "notes": ["These values belong to the calculated collinear order, which may well not be the real one, and another order would have others.", "The couplings are from the energies of collinear orders, with the relaxed crystal held. 14 runs were made, in cells of up to 32 atoms. The k-meshes have 54 to 144 points. The order's distortion, which is averaged out of the structure, is left out of these runs too. It lowers the calculated order, so the model can understate that order's stability and its ordering temperature.", "The Curie–Weiss temperature is much rougher than an ordering temperature, and can have the wrong sign where couplings compete.", "With the same couplings, quantum spins S would have mean-field and Curie–Weiss temperatures (S + 1)/S times as large as these classical ones.", "The remaining notes are on the crystal's structure and ground state.", "r²SCAN leaves the 4f electron of trivalent Ce at the Fermi level, which can make an insulator a metal. A partly filled 4f shell has several states in r²SCAN, and a calculation can end in one that is up to 0.1 eV per atom above the lowest. r²SCAN binds monovalent Cu in oxides too weakly against divalent Cu and the metal, by about 0.1 eV for each Cu atom in our test against measurement. So it makes Cu₂O unstable against CuO and Cu, though the real one is stable.", "Beside the open 4f shell of trivalent Ce, Eu or Yb, the gap in r²SCAN usually opens at the 4f levels, and was 4 to 8 times too narrow in our tests on five oxides.", "r²SCAN can choose the wrong magnetic order, or give one to a crystal that really has none."], "caution": "Some of these results are doubtful; see the notes after them.", "values": {"curie_temperature_K": null}, "structure": {"origin_choice": 2, "cell": {"a": 3.939, "c": 8.476}, "sites": [["Ce", "2c", 0.25, 0.25, 0.3522], ["Cu", "2a", 0.75, 0.25, 0], ["O", "2b", 0.75, 0.25, 0.5], ["S", "2c", 0.25, 0.25, 0.8381]], "relaxed_in": "r²SCAN", "starting_structure": "a calculated one from the Materials Project"}, "ground_state": {"method": "r²SCAN", "program": "dft", "energy_above_hull_meV_per_atom": 47, "magnetic_order": "ferromagnetic", "kind_of_order_is_decided_in_this_method": false}, "notes_on_the_results": {"notes": ["The fit is too poor for any of the figures below to be given as a value. Such a misfit comes from couplings of more than two spins, from orbitals that are filled differently in different orders, or from longer couplings than could be fitted.", "They are fitted to E = −Σ J e·e over pairs of unit vectors, so a positive J favours parallel spins. There are 5 couplings, out to 6.7 Å, which take in those of longer bonds. Of the couplings, 4 are too small to tell from none, and taken as none. The fit misses the energies by 18 meV per spin, where those energies span 100 meV per spin. The spins are Ce 1.0 μB, by the orders' net moments. Spin–orbit coupling is left out, and the functional describes the f moments of Ce badly, so what follows may be far from the truth.", "The chief couplings in meV, each with the first atom's number of such neighbours: Ce–Ce −20.4 (4 at 5.57 Å).", "All of one atom's couplings add up to: Ce −81.5 meV.", "Cooled in UppASD, the model ends in a spiral or canted state, 81 meV per spin below this order. In that state the Ce–Ce pairs at 5.57 Å that are parallel in this order have a mean cosine of −1.00.", "In a classical Monte Carlo (UppASD) the cooled state orders at 142 K, against 315 K in mean field. That state isn't the collinear order that was calculated. In one direction its order has next to no stiffness, since its layers or chains are hardly coupled or since couplings cancel, and a lone layer or chain of such spins never quite orders. So the Monte Carlo's figure is only an estimate: the temperature at which the order spreads across the finite sample that was simulated, or across one of its layers. Whether and where the real crystal orders would depend on its anisotropy and on quantum fluctuations, which are left out. The Curie–Weiss temperature is −315 K.", "The remaining notes are on the crystal's structure and ground state.", "The magnetic order is undecided, since an order that lay near or below parallel spins in rougher runs has no final run on this structure.", "A distortion to a lower symmetry shifts atoms by up to 0.02 Å, which is averaged out in the structure that is given."]}, "run_times": {"this_property": ["r²SCAN single point, 8 runs (spin-polarised): from 42 s (8 atoms, 144 k-points) to 2.9 min (16 atoms, 72 k-points) on 4 vCPUs (AMD EPYC), summing to 13 min.", "r²SCAN single point, 6 runs (spin-polarised): from 2.1 min to 9.3 min (both of those: 32 atoms, 54 k-points) on 16 vCPUs (AMD EPYC), summing to 32 min.", "UppASD, classical Heisenberg Monte Carlo temperature scan with the model's ground state (4 spins and 8 couplings per cell, supercells of some thousands of spins): 86 s on 16 vCPUs (AMD EPYC).", "Together these used 9.8 vCPU-hours."]}}